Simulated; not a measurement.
{"series": "Ions by the loss of Me from MMe2(OH2), in the gas", "what_changes": "the central atom, M", "about": "These values are gathered from the members' own records, and the series may have further members that aren't given here. A pair of members is compared in the methods that have both. The methods disagree on it if two put it in opposite orders, each by more than any stated margin, and it's otherwise too close to tell if one is within that margin. Signs are counted likewise. A percentage is null where the mean size is within the margin. Agreement between methods doesn't show that they're right.", "quantities": [{"quantity": "the threshold at 0 K of dissociative attachment, with the electron on what is lost, in eV"}, {"quantity": "the threshold at 0 K of dissociative ionisation, in eV", "methods_and_checks": ["A threshold is the least energy that an electron has to bring for the parts at rest, with no barrier or resonance calculated, and a negative one means that the step gives out energy. Single points in PySCF, in a triple-zeta basis with diffuse functions (quadruple zeta for CCSD(T)), on ωB97X-D3(BJ) structures, with a shared spin–orbit shift and, unless the value is vertical, zero-point energy. A member may never have been made. Each ion has the lowest form that any start reached. Other isomers weren't searched for, and may lie lower. The check that follows covers only the members that are marked as within it. On 16 measured thresholds of dissociative ionisation (of halomethanes, three hydrides and three carbonyls), ωB97M-V is off by a mean of 0.25 eV (2.1%), which passes the limit of 3% that was set beforehand, as do its trends."], "members": [{"member": "e⁻ + BMe2(OH2) → BMe(OH2)⁺ (rearranged) + CH3 + 2 e⁻", "note": "BMe(OH2)⁺ has 1 new B–O contact at a bonding distance (1.46 Å). So this value isn't comparable with an intact ion's.", "PBE0-D3(BJ)": 9.6, "r²SCAN-D4": 9.46, "B2GP-PLYP-D3(BJ)": 9.5, "CCSD(T)": 9.66}, {"member": "e⁻ + AlMe2(OH2) → AlMe(OH2)⁺ + CH3 + 2 e⁻", "ωB97M-V": 8.57, "PBE0-D3(BJ)": 8.6, "r²SCAN-D4": 8.52, "B2GP-PLYP-D3(BJ)": 8.51, "CCSD(T)": 8.67}, {"member": "e⁻ + GaMe2(OH2) → GaMe(OH2)⁺ + CH3 + 2 e⁻", "ωB97M-V": 8.44, "PBE0-D3(BJ)": 8.4, "r²SCAN-D4": 8.34, "B2GP-PLYP-D3(BJ)": 8.38, "CCSD(T)": 8.51}, {"member": "e⁻ + InMe2(OH2) → InMe(OH2)⁺ + CH3 + 2 e⁻", "ωB97M-V": 7.98, "PBE0-D3(BJ)": 7.85, "r²SCAN-D4": 7.77, "B2GP-PLYP-D3(BJ)": 7.8, "CCSD(T)": 7.93}]}, {"quantity": "the threshold at 0 K of dissociative attachment, with the electron on what remains, in eV"}]}